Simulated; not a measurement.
{"material": "amorphous Al₀.₅Ti₀.₅O₁.₀₇N₀.₄₆ on GaN", "family": "amorphous insulators on GaN and silicon carbide", "design": {"channel": "GaN", "host": "Ti", "guest": "Al", "share": 0.5, "nitrogen": 0.3}, "what": "one periodic stack of amorphous Al₀.₅Ti₀.₅O₁.₀₇N₀.₄₆ and GaN(0001), with two interfaces", "formula": "Al25Ga120Ti25H18N145O59", "method": "Quenched from the melt with the learned potential PET-MAD, and partly relaxed in r²SCAN with the channel's inner planes held. The barriers use this stack's line-up, HSE06 edges for the channel, and dielectric-dependent PBE0 edges for the vibrating glass. The channel is two mirrored halves, whose backs are capped with hydrogen and face each other across a gap.", "check_against_measurements": {"summary": "Barriers for holes were compared with 18 photoemission values from three groups, mostly of simple oxides on GaN. A change of insulator within one group's values was 0.63 eV off, against 1.03 eV for predicting no change, but among the metal oxides alone it was hardly better than predicting no change. Barriers for electrons failed the same check (1.6 eV off, no better than no change), and oxynitrides, the interface's own dipole and the other properties are unchecked.", "properties": {"barrier for holes": {"bar": "missed, with an error in a change of 0.63 eV, where 0.5 was allowed and predicting no change gives 1.03", "least_change_taken_as_resolved": "0.65 eV"}}, "failed": {"barrier for electrons": "an error in a change of 1.63 eV, against a bar of 0.50 and 1.60 for predicting no change"}}, "known_limit": "Against 12 measured cases on GaN and SiC, ten of this method's conduction edges were within about 0.8 eV, as often high as low. MgO's was about 3 eV too low, and that of an oxide of Al and Ti 1.5 eV too high. So a change in the barrier for electrons between insulators was no better than predicting none.", "caveats": ["By our own rule, a cell is partly crystallised if its cations' strongest Bragg peak is over half a perfect crystal's. Glassy ones have 0.15 to 0.4 of it, and some lie between.", "The hybrid's gaps of these glasses can miss those of real films by about 2 eV either way. Silica's is 9.9 eV against a measured 8.9 (Afanas'ev and Stesmans, 2000), and MgO's barriers on GaN are 2.3 eV for holes and 0.1 for electrons, against a measured 1.2 and 2.8 (Supardan and colleagues, 2019)."], "why_null": "On GaN, this method put the conduction edge about 3 eV too low for MgO, and 1.5 eV too high for an oxide of Al and Ti, so it gives no barrier for electrons for insulators like those.", "against_photoemission": "This very pair wasn't compared. In the check's Al₀.₆₄Ti₀.₃₆O₁.₆₈ on GaN, the insulator's conduction edge over the channel's valence edge is 1.55 eV above one group's measured value, and the barrier for holes is 0.66 eV above one group's measured value. Nitrogen moves the valence edge, and this design may miss by another amount.", "quench_ps": 13.8, "partly_crystallised": false, "strongest_bragg_peak_of_the_cations": 0.216, "barriers_ev": {"electrons": null, "holes": 0.444}, "r2scan_gap_at_one_k_point_ev": 2.06, "largest_force_left_ev_angstrom": 0.16, "structure_from_learned_potential": {"lattice_angstrom": [[9.567, 5.524, 0.0], [-9.567, 5.524, 0.0], [0.0, 0.0, 45.686]], "sites_fractional": [["Ga", 0.9988, 0.4991, 0.6117], ["Ga", 0.1597, 0.8275, 0.6126], ["Ga", 0.003, 0.0012, 0.6151], ["Ga", 0.1675, 0.3352, 0.614], ["Ga", 0.3337, 0.6656, 0.6166], ["Ga", 0.3316, 0.1688, 0.6159], ["Ga", 0.4964, 0.5009, 0.6134], ["Ga", 0.6675, 0.8269, 0.6152], ["Ga", 0.4905, 0.9938, 0.612], ["Ga", 0.6679, 0.3314, 0.6133], ["Ga", 0.8285, 0.6612, 0.6129], ["Ga", 0.8262, 0.1591, 0.6132], ["N", 0.1679, 0.6655, 0.5993], ["N", 0.3251, 0.9991, 0.6001], ["N", 0.1652, 0.1671, 0.6004], ["N", 0.3319, 0.5021, 0.5992], ["N", 0.5015, 0.8302, 0.601], ["N", 0.4997, 0.3326, 0.6013], ["N", 0.6641, 0.663, 0.5991], ["N", 0.8343, 0.9962, 0.6007], ["N", 0.6616, 0.1614, 0.5992], ["N", 0.8316, 0.4961, 0.5986], ["N", 0.9952, 0.8325, 0.6003], ["N", 0.9949, 0.3277, 0.6008], ["Ga", 0.1679, 0.6668, 0.557], ["Ga", 0.332, 0.0005, 0.5572], ["Ga", 0.1665, 0.1666, 0.5576], ["Ga", 0.3333, 0.5011, 0.5572], ["Ga", 0.5002, 0.8319, 0.5578], ["Ga", 0.4997, 0.3331, 0.5578], ["Ga", 0.6662, 0.6663, 0.557], ["Ga", 0.8336, 0.999, 0.5576], ["Ga", 0.6663, 0.1661, 0.5568], ["Ga", 0.833, 0.4994, 0.5565], ["Ga", 0.9994, 0.8337, 0.5573], ["Ga", 0.9996, 0.3323, 0.5574], ["N", 0.0, 0.5, 0.5433], ["N", 0.1667, 0.8333, 0.5433], ["N", 0.0, 0.0, 0.5433], ["N", 0.1667, 0.3333, 0.5433], ["N", 0.3333, 0.6667, 0.5433], ["N", 0.3333, 0.1667, 0.5433], ["N", 0.5, 0.5, 0.5433], ["N", 0.6667, 0.8333, 0.5433], ["N", 0.5, 0.0, 0.5433], ["N", 0.6667, 0.3333, 0.5433], ["N", 0.8333, 0.6667, 0.5433], ["N", 0.8333, 0.1667, 0.5433], ["Ga", 0.0, 0.5, 0.5004], ["Ga", 0.1667, 0.8333, 0.5004], ["Ga", 0.0, 0.0, 0.5004], ["Ga", 0.1667, 0.3333, 0.5004], ["Ga", 0.3333, 0.6667, 0.5004], ["Ga", 0.3333, 0.1667, 0.5004], ["Ga", 0.5, 0.5, 0.5004], ["Ga", 0.6667, 0.8333, 0.5004], ["Ga", 0.5, 0.0, 0.5004], ["Ga", 0.6667, 0.3333, 0.5004], ["Ga", 0.8333, 0.6667, 0.5004], ["Ga", 0.8333, 0.1667, 0.5004], ["N", 0.1667, 0.6667, 0.4864], ["N", 0.3333, 1.0, 0.4864], ["N", 0.1667, 0.1667, 0.4864], ["N", 0.3333, 0.5, 0.4864], ["N", 0.5, 0.8333, 0.4864], ["N", 0.5, 0.3333, 0.4864], ["N", 0.6667, 0.6667, 0.4864], ["N", 0.8333, 1.0, 0.4864], ["N", 0.6667, 0.1667, 0.4864], ["N", 0.8333, 0.5, 0.4864], ["N", 0.0, 0.8333, 0.4864], ["N", 1.0, 0.3333, 0.4864], ["Ga", 0.1667, 0.6667, 0.4436], ["Ga", 0.3333, 1.0, 0.4436], ["Ga", 0.1667, 0.1667, 0.4436], ["Ga", 0.3333, 0.5, 0.4436], ["Ga", 0.5, 0.8333, 0.4436], ["Ga", 0.5, 0.3333, 0.4436], ["Ga", 0.6667, 0.6667, 0.4436], ["Ga", 0.8333, 1.0, 0.4436], ["Ga", 0.6667, 0.1667, 0.4436], ["Ga", 0.8333, 0.5, 0.4436], ["Ga", 0.0, 0.8333, 0.4436], ["Ga", 1.0, 0.3333, 0.4436], ["N", 0.0, 0.5, 0.4296], ["N", 0.1667, 0.8333, 0.4296], ["N", 0.0, 0.0, 0.4296], ["N", 0.1667, 0.3333, 0.4296], ["N", 0.3333, 0.6667, 0.4296], ["N", 0.3333, 0.1667, 0.4296], ["N", 0.5, 0.5, 0.4296], ["N", 0.6667, 0.8333, 0.4296], ["N", 0.5, 0.0, 0.4296], ["N", 0.6667, 0.3333, 0.4296], ["N", 0.8333, 0.6667, 0.4296], ["N", 0.8333, 0.1667, 0.4296], ["Ga", 0.0, 0.5, 0.3867], ["Ga", 0.1667, 0.8333, 0.3867], ["Ga", 0.0, 0.0, 0.3867], ["Ga", 0.1667, 0.3333, 0.3867], ["Ga", 0.3333, 0.6667, 0.3867], ["Ga", 0.3333, 0.1667, 0.3867], ["Ga", 0.5, 0.5, 0.3867], ["Ga", 0.6667, 0.8333, 0.3867], ["Ga", 0.5, 0.0, 0.3867], ["Ga", 0.6667, 0.3333, 0.3867], ["Ga", 0.8333, 0.6667, 0.3867], ["Ga", 0.8333, 0.1667, 0.3867], ["N", 0.1667, 0.6667, 0.3727], ["N", 0.3333, 1.0, 0.3727], ["N", 0.1667, 0.1667, 0.3727], ["N", 0.3333, 0.5, 0.3727], ["N", 0.5, 0.8333, 0.3727], ["N", 0.5, 0.3333, 0.3727], ["N", 0.6667, 0.6667, 0.3727], ["N", 0.8333, 1.0, 0.3727], ["N", 0.6667, 0.1667, 0.3727], ["N", 0.8333, 0.5, 0.3727], ["N", 0.0, 0.8333, 0.3727], ["N", 1.0, 0.3333, 0.3727], ["H", 0.3333, 1.0, 0.3504], ["H", 0.1667, 0.1667, 0.3504], ["H", 0.3333, 0.5, 0.3504], ["H", 0.5, 0.8333, 0.3504], ["H", 0.6667, 0.6667, 0.3504], ["H", 0.6667, 0.1667, 0.3504], ["H", 0.8333, 0.5, 0.3504], ["H", 0.0, 0.8333, 0.3504], ["H", 1.0, 0.3333, 0.3504], ["Ga", 0.9987, 0.5089, 0.0001], ["Ga", 0.17, 0.8347, 0.0016], ["Ga", 0.0019, 0.0052, 0.0031], ["Ga", 0.1682, 0.339, 0.9996], ["Ga", 0.3315, 0.6672, 0.0004], ["Ga", 0.3321, 0.1713, 0.0023], ["Ga", 0.4972, 0.5018, 0.9971], ["Ga", 0.6618, 0.8367, 0.9998], ["Ga", 0.5016, 0.0067, 0.0015], ["Ga", 0.6721, 0.3391, 0.9997], ["Ga", 0.8285, 0.6735, 0.9991], ["Ga", 0.8347, 0.169, 0.0011], ["N", 0.1673, 0.6686, 0.0152], ["N", 0.3334, 0.0045, 0.0151], ["N", 0.1668, 0.1723, 0.0157], ["N", 0.3345, 0.5028, 0.0142], ["N", 0.4944, 0.8367, 0.0143], ["N", 0.503, 0.3375, 0.0127], ["N", 0.6621, 0.669, 0.0137], ["N", 0.8323, 0.0013, 0.0146], ["N", 0.669, 0.1716, 0.0148], ["N", 0.8318, 0.5088, 0.014], ["N", 0.0005, 0.8341, 0.0134], ["N", 0.0001, 0.3401, 0.0129], ["Ga", 0.1671, 0.6665, 0.0573], ["Ga", 0.3336, 0.0005, 0.0574], ["Ga", 0.167, 0.1679, 0.0577], ["Ga", 0.3341, 0.5003, 0.0565], ["Ga", 0.499, 0.8334, 0.0569], ["Ga", 0.5012, 0.3349, 0.0562], ["Ga", 0.6656, 0.6664, 0.0562], ["Ga", 0.8324, 0.9997, 0.0571], ["Ga", 0.667, 0.1676, 0.0572], ["Ga", 0.8332, 0.5014, 0.0566], ["Ga", 0.9997, 0.8324, 0.0568], ["Ga", 0.0006, 0.3346, 0.0563], ["N", 0.0, 0.5, 0.0709], ["N", 0.1667, 0.8333, 0.0709], ["N", 0.0, 0.0, 0.0709], ["N", 0.1667, 0.3333, 0.0709], ["N", 0.3333, 0.6667, 0.0709], ["N", 0.3333, 0.1667, 0.0709], ["N", 0.5, 0.5, 0.0709], ["N", 0.6667, 0.8333, 0.0709], ["N", 0.5, 0.0, 0.0709], ["N", 0.6667, 0.3333, 0.0709], ["N", 0.8333, 0.6667, 0.0709], ["N", 0.8333, 0.1667, 0.0709], ["Ga", 0.0, 0.5, 0.1137], ["Ga", 0.1667, 0.8333, 0.1137], ["Ga", 0.0, 0.0, 0.1137], ["Ga", 0.1667, 0.3333, 0.1137], ["Ga", 0.3333, 0.6667, 0.1137], ["Ga", 0.3333, 0.1667, 0.1137], ["Ga", 0.5, 0.5, 0.1137], ["Ga", 0.6667, 0.8333, 0.1137], ["Ga", 0.5, 0.0, 0.1137], ["Ga", 0.6667, 0.3333, 0.1137], ["Ga", 0.8333, 0.6667, 0.1137], ["Ga", 0.8333, 0.1667, 0.1137], ["N", 0.1667, 0.6667, 0.1277], ["N", 0.3333, 1.0, 0.1277], ["N", 0.1667, 0.1667, 0.1277], ["N", 0.3333, 0.5, 0.1277], ["N", 0.5, 0.8333, 0.1277], ["N", 0.5, 0.3333, 0.1277], ["N", 0.6667, 0.6667, 0.1277], ["N", 0.8333, 1.0, 0.1277], ["N", 0.6667, 0.1667, 0.1277], ["N", 0.8333, 0.5, 0.1277], ["N", 0.0, 0.8333, 0.1277], ["N", 1.0, 0.3333, 0.1277], ["Ga", 0.1667, 0.6667, 0.1705], ["Ga", 0.3333, 1.0, 0.1705], ["Ga", 0.1667, 0.1667, 0.1705], ["Ga", 0.3333, 0.5, 0.1705], ["Ga", 0.5, 0.8333, 0.1705], ["Ga", 0.5, 0.3333, 0.1705], ["Ga", 0.6667, 0.6667, 0.1705], ["Ga", 0.8333, 1.0, 0.1705], ["Ga", 0.6667, 0.1667, 0.1705], ["Ga", 0.8333, 0.5, 0.1705], ["Ga", 0.0, 0.8333, 0.1705], ["Ga", 1.0, 0.3333, 0.1705], ["N", 0.0, 0.5, 0.1846], ["N", 0.1667, 0.8333, 0.1846], ["N", 0.0, 0.0, 0.1846], ["N", 0.1667, 0.3333, 0.1846], ["N", 0.3333, 0.6667, 0.1846], ["N", 0.3333, 0.1667, 0.1846], ["N", 0.5, 0.5, 0.1846], ["N", 0.6667, 0.8333, 0.1846], ["N", 0.5, 0.0, 0.1846], ["N", 0.6667, 0.3333, 0.1846], ["N", 0.8333, 0.6667, 0.1846], ["N", 0.8333, 0.1667, 0.1846], ["Ga", 0.0, 0.5, 0.2274], ["Ga", 0.1667, 0.8333, 0.2274], ["Ga", 0.0, 0.0, 0.2274], ["Ga", 0.1667, 0.3333, 0.2274], ["Ga", 0.3333, 0.6667, 0.2274], ["Ga", 0.3333, 0.1667, 0.2274], ["Ga", 0.5, 0.5, 0.2274], ["Ga", 0.6667, 0.8333, 0.2274], ["Ga", 0.5, 0.0, 0.2274], ["Ga", 0.6667, 0.3333, 0.2274], ["Ga", 0.8333, 0.6667, 0.2274], ["Ga", 0.8333, 0.1667, 0.2274], ["N", 0.1667, 0.6667, 0.2414], ["N", 0.3333, 1.0, 0.2414], ["N", 0.1667, 0.1667, 0.2414], ["N", 0.3333, 0.5, 0.2414], ["N", 0.5, 0.8333, 0.2414], ["N", 0.5, 0.3333, 0.2414], ["N", 0.6667, 0.6667, 0.2414], ["N", 0.8333, 1.0, 0.2414], ["N", 0.6667, 0.1667, 0.2414], ["N", 0.8333, 0.5, 0.2414], ["N", 0.0, 0.8333, 0.2414], ["N", 1.0, 0.3333, 0.2414], ["H", 0.3333, 1.0, 0.2637], ["H", 0.1667, 0.1667, 0.2637], ["H", 0.3333, 0.5, 0.2637], ["H", 0.5, 0.8333, 0.2637], ["H", 0.6667, 0.6667, 0.2637], ["H", 0.6667, 0.1667, 0.2637], ["H", 0.8333, 0.5, 0.2637], ["H", 0.0, 0.8333, 0.2637], ["H", 1.0, 0.3333, 0.2637], ["N", 0.038, 0.7387, 0.7524], ["O", 0.7764, 0.0996, 0.6532], ["N", 0.2655, 0.7156, 0.8064], ["O", 0.8101, 0.7094, 0.9579], ["Al", 0.371, 0.0884, 0.7777], ["Al", 0.2045, 0.6645, 0.8827], ["Al", 0.6572, 0.874, 0.9255], ["N", 0.0559, 0.4688, 0.7518], ["Ti", 0.408, 0.6924, 0.7109], ["Ti", 0.5135, 0.0414, 0.7283], ["Al", 0.0534, 0.2228, 0.7868], ["O", 0.495, 0.1963, 0.75], ["Al", 0.6557, 0.75, 0.8033], ["Ti", 0.1547, 0.9898, 0.8898], ["Al", 0.8788, 0.6049, 0.731], ["N", 0.4552, 0.8919, 0.704], ["O", 0.252, 0.0645, 0.8477], ["Ti", 0.8038, 0.7444, 0.8502], ["N", 0.631, 0.0202, 0.9104], ["O", 0.9459, 0.1612, 0.7544], ["Al", 0.1661, 0.1694, 0.9467], ["O", 0.1987, 0.3144, 0.7612], ["N", 0.5666, 0.6757, 0.7106], ["Al", 0.1729, 0.077, 0.6793], ["Al", 0.3341, 0.0142, 0.9477], ["Ti", 0.1694, 0.6526, 0.7467], ["Ti", 0.8648, 0.4808, 0.9296], ["O", 0.103, 0.1216, 0.8097], ["O", 0.1823, 0.3224, 0.9603], ["O", 0.2189, 0.8443, 0.9616], ["Ti", 0.28, 0.5852, 0.8296], ["O", 0.7219, 0.8736, 0.8666], ["N", 0.8466, 0.7975, 0.8106], ["Al", 0.6936, 0.3673, 0.6884], ["O", 0.3416, 0.0261, 0.9096], ["N", 0.8194, 0.6264, 0.6534], ["Ti", 0.6858, 0.1716, 0.9414], ["N", 0.7537, 0.285, 0.8483], ["O", 0.7122, 0.8175, 0.6548], ["N", 0.1541, 0.146, 0.9062], ["Ti", 0.1548, 0.4994, 0.6764], ["Al", 0.652, 0.6029, 0.9333], ["O", 0.4847, 0.0223, 0.8619], ["O", 0.8109, 0.0033, 0.7058], ["Ti", 0.7149, 0.4201, 0.8748], ["Al", 0.1739, 0.9138, 0.738], ["O", 0.2277, 0.2175, 0.7057], ["Al", 0.553, 0.7191, 0.8705], ["O", 0.5904, 0.4424, 0.6937], ["O", 0.6264, 0.8413, 0.962], ["O", 0.2445, 0.4577, 0.9056], ["O", 0.6833, 0.2964, 0.6527], ["O", 0.5039, 0.0602, 0.9614], ["Al", 0.6355, 0.1226, 0.6659], ["O", 0.0641, 0.5939, 0.9097], ["O", 0.5469, 0.3272, 0.8574], ["O", 0.9541, 0.5663, 0.8084], ["O", 0.1343, 0.8077, 0.6534], ["O", 0.0005, 0.3419, 0.6958], ["Ti", 0.6728, 0.6311, 0.6789], ["Ti", 0.7813, 0.0097, 0.7431], ["Al", 0.0382, 0.9486, 0.8244], ["N", 0.5579, 0.6846, 0.9106], ["Ti", 0.9706, 0.644, 0.672], ["O", 0.4493, 0.3947, 0.7509], ["O", 0.3136, 0.4819, 0.803], ["O", 0.8124, 0.1555, 0.9608], ["O", 0.619, 0.0111, 0.7547], ["N", 0.4919, 0.5064, 0.9559], ["O", 0.3119, 0.1902, 0.6557], ["N", 0.6816, 0.31, 0.796], ["O", 0.4717, 0.9993, 0.6521], ["Al", 0.1094, 0.6934, 0.828], ["O", 0.6046, 0.6544, 0.8395], ["O", 0.0074, 0.0223, 0.6586], ["Ti", 0.3809, 0.5583, 0.9347], ["O", 0.5616, 0.6195, 0.7771], ["N", 0.7414, 0.5262, 0.9119], ["N", 0.3152, 0.6801, 0.658], ["O", 0.8349, 0.9194, 0.9183], ["N", 0.1779, 0.678, 0.7046], ["Al", 0.4463, 0.9532, 0.8976], ["Ti", 0.8569, 0.365, 0.8129], ["Ti", 0.6879, 0.6868, 0.7393], ["O", 0.4082, 0.243, 0.8029], ["Ti", 0.4299, 0.8536, 0.7868], ["N", 0.2749, 0.4804, 0.7074], ["O", 0.6359, 0.1899, 0.7017], ["O", 0.4924, 0.5223, 0.6537], ["Ti", 0.0793, 0.3463, 0.7295], ["N", 0.4326, 0.0178, 0.8068], ["O", 0.5637, 0.8408, 0.8053], ["Al", 0.3301, 0.9559, 0.8408], ["O", 0.2946, 0.634, 0.9597], ["N", 0.7545, 0.5531, 0.7626], ["O", 0.2008, 0.8042, 0.8604], ["Ti", 0.2972, 0.8218, 0.676], ["O", 0.3231, 0.7775, 0.9109], ["N", 0.936, 0.1792, 0.8796], ["Al", 0.1758, 0.6843, 0.9414], ["N", 0.2007, 0.3763, 0.6542], ["Al", 0.5875, 0.3684, 0.7682], ["Ti", 0.3769, 0.5176, 0.7657], ["Ti", 0.1422, 0.2904, 0.8856], ["O", 0.8617, 0.4914, 0.7024], ["O", 0.021, 0.0147, 0.9627], ["O", 0.7244, 0.35, 0.96], ["Ti", 0.5661, 0.2116, 0.8273], ["O", 0.3016, 0.1428, 0.9616], ["O", 0.334, 0.9271, 0.7531], ["O", 0.1914, 0.9562, 0.7011], ["O", 0.2427, 0.3233, 0.8524], ["O", 0.0586, 0.8643, 0.918], ["Al", 0.8325, 0.9846, 0.6689], ["N", 0.7818, 0.31, 0.907], ["O", 0.0082, 0.5684, 0.9618], ["Ti", 0.7654, 0.1721, 0.8804], ["O", 0.0081, 0.5179, 0.6524], ["N", 0.9811, 0.9167, 0.8634], ["O", 0.1176, 0.5498, 0.8503], ["Al", 0.2765, 0.2192, 0.8287], ["O", 0.2174, 0.071, 0.7585], ["O", 0.821, 0.59, 0.8556], ["N", 0.8182, 0.7084, 0.71], ["O", 0.9646, 0.2877, 0.8067], ["O", 0.3825, 0.6856, 0.8621], ["O", 0.0963, 0.8357, 0.8113], ["Al", 0.2893, 0.2398, 0.7419], ["Ti", 0.9134, 0.6861, 0.7866], ["Al", 0.9316, 0.8678, 0.94], ["O", 0.7624, 0.8559, 0.761], ["Ti", 0.3381, 0.3851, 0.6773], ["Al", 0.8872, 0.9937, 0.8825], ["N", 0.3664, 0.6846, 0.7529]]}, "structure_after_r2scan": {"lattice_angstrom": [[9.567, 5.524, 0.0], [-9.567, 5.524, 0.0], [0.0, 0.0, 45.686]], "sites_fractional": [["Ga", 0.9996, 0.4999, 0.6136], ["Ga", 0.1595, 0.8265, 0.6136], ["Ga", 0.004, 0.0008, 0.615], ["Ga", 0.167, 0.336, 0.6145], ["Ga", 0.333, 0.6662, 0.6162], ["Ga", 0.3312, 0.168, 0.616], ["Ga", 0.4966, 0.5002, 0.6133], ["Ga", 0.6684, 0.8271, 0.6149], ["Ga", 0.4907, 0.9937, 0.6122], ["Ga", 0.6685, 0.3299, 0.6137], ["Ga", 0.828, 0.6602, 0.6116], ["Ga", 0.8267, 0.1585, 0.613], ["N", 0.1672, 0.6655, 0.5994], ["N", 0.3248, 0.9983, 0.6004], ["N", 0.1657, 0.1678, 0.6005], ["N", 0.3325, 0.5022, 0.5993], ["N", 0.5022, 0.8308, 0.6009], ["N", 0.5002, 0.3318, 0.6015], ["N", 0.6631, 0.6624, 0.5988], ["N", 0.8356, 0.996, 0.6004], ["N", 0.6617, 0.1603, 0.5991], ["N", 0.8324, 0.4944, 0.5988], ["N", 0.996, 0.832, 0.6002], ["N", 0.9948, 0.3287, 0.6011], ["Ga", 0.1674, 0.6667, 0.5573], ["Ga", 0.3317, 0.0002, 0.5575], ["Ga", 0.1666, 0.167, 0.5577], ["Ga", 0.3333, 0.5011, 0.5573], ["Ga", 0.5002, 0.8321, 0.5579], ["Ga", 0.4999, 0.333, 0.558], ["Ga", 0.6658, 0.6663, 0.5568], ["Ga", 0.8339, 0.999, 0.5576], ["Ga", 0.6662, 0.166, 0.5569], ["Ga", 0.8334, 0.4989, 0.5567], ["Ga", 0.9999, 0.8339, 0.5573], ["Ga", 0.9996, 0.3329, 0.5578], ["N", 0.0, 0.5, 0.5433], ["N", 0.1667, 0.8333, 0.5433], ["N", 0.0, 0.0, 0.5433], ["N", 0.1667, 0.3333, 0.5433], ["N", 0.3333, 0.6667, 0.5433], ["N", 0.3333, 0.1667, 0.5433], ["N", 0.5, 0.5, 0.5433], ["N", 0.6667, 0.8333, 0.5433], ["N", 0.5, 0.0, 0.5433], ["N", 0.6667, 0.3333, 0.5433], ["N", 0.8333, 0.6667, 0.5433], ["N", 0.8333, 0.1667, 0.5433], ["Ga", 0.0, 0.5, 0.5004], ["Ga", 0.1667, 0.8333, 0.5004], ["Ga", 0.0, 0.0, 0.5004], ["Ga", 0.1667, 0.3333, 0.5004], ["Ga", 0.3333, 0.6667, 0.5004], ["Ga", 0.3333, 0.1667, 0.5004], ["Ga", 0.5, 0.5, 0.5004], ["Ga", 0.6667, 0.8333, 0.5004], ["Ga", 0.5, 0.0, 0.5004], ["Ga", 0.6667, 0.3333, 0.5004], ["Ga", 0.8333, 0.6667, 0.5004], ["Ga", 0.8333, 0.1667, 0.5004], ["N", 0.1667, 0.6667, 0.4864], ["N", 0.3333, 1.0, 0.4864], ["N", 0.1667, 0.1667, 0.4864], ["N", 0.3333, 0.5, 0.4864], ["N", 0.5, 0.8333, 0.4864], ["N", 0.5, 0.3333, 0.4864], ["N", 0.6667, 0.6667, 0.4864], ["N", 0.8333, 1.0, 0.4864], ["N", 0.6667, 0.1667, 0.4864], ["N", 0.8333, 0.5, 0.4864], ["N", 0.0, 0.8333, 0.4864], ["N", 1.0, 0.3333, 0.4864], ["Ga", 0.1667, 0.6667, 0.4436], ["Ga", 0.3333, 1.0, 0.4436], ["Ga", 0.1667, 0.1667, 0.4436], ["Ga", 0.3333, 0.5, 0.4436], ["Ga", 0.5, 0.8333, 0.4436], ["Ga", 0.5, 0.3333, 0.4436], ["Ga", 0.6667, 0.6667, 0.4436], ["Ga", 0.8333, 1.0, 0.4436], ["Ga", 0.6667, 0.1667, 0.4436], ["Ga", 0.8333, 0.5, 0.4436], ["Ga", 0.0, 0.8333, 0.4436], ["Ga", 1.0, 0.3333, 0.4436], ["N", 0.0, 0.5, 0.4296], ["N", 0.1667, 0.8333, 0.4296], ["N", 0.0, 0.0, 0.4296], ["N", 0.1667, 0.3333, 0.4296], ["N", 0.3333, 0.6667, 0.4296], ["N", 0.3333, 0.1667, 0.4296], ["N", 0.5, 0.5, 0.4296], ["N", 0.6667, 0.8333, 0.4296], ["N", 0.5, 0.0, 0.4296], ["N", 0.6667, 0.3333, 0.4296], ["N", 0.8333, 0.6667, 0.4296], ["N", 0.8333, 0.1667, 0.4296], ["Ga", 0.0, 0.5, 0.3867], ["Ga", 0.1667, 0.8333, 0.3867], ["Ga", 0.0, 0.0, 0.3867], ["Ga", 0.1667, 0.3333, 0.3867], ["Ga", 0.3333, 0.6667, 0.3867], ["Ga", 0.3333, 0.1667, 0.3867], ["Ga", 0.5, 0.5, 0.3867], ["Ga", 0.6667, 0.8333, 0.3867], ["Ga", 0.5, 0.0, 0.3867], ["Ga", 0.6667, 0.3333, 0.3867], ["Ga", 0.8333, 0.6667, 0.3867], ["Ga", 0.8333, 0.1667, 0.3867], ["N", 0.1667, 0.6667, 0.3727], ["N", 0.3333, 1.0, 0.3727], ["N", 0.1667, 0.1667, 0.3727], ["N", 0.3333, 0.5, 0.3727], ["N", 0.5, 0.8333, 0.3727], ["N", 0.5, 0.3333, 0.3727], ["N", 0.6667, 0.6667, 0.3727], ["N", 0.8333, 1.0, 0.3727], ["N", 0.6667, 0.1667, 0.3727], ["N", 0.8333, 0.5, 0.3727], ["N", 0.0, 0.8333, 0.3727], ["N", 1.0, 0.3333, 0.3727], ["H", 0.3333, 1.0, 0.3504], ["H", 0.1667, 0.1667, 0.3504], ["H", 0.3333, 0.5, 0.3504], ["H", 0.5, 0.8333, 0.3504], ["H", 0.6667, 0.6667, 0.3504], ["H", 0.6667, 0.1667, 0.3504], ["H", 0.8333, 0.5, 0.3504], ["H", 0.0, 0.8333, 0.3504], ["H", 1.0, 0.3333, 0.3504], ["Ga", 0.0018, 0.5084, 0.9996], ["Ga", 0.1727, 0.8332, 0.001], ["Ga", 0.0042, 0.0043, 0.0027], ["Ga", 0.1708, 0.338, 0.9992], ["Ga", 0.3338, 0.666, 0.9999], ["Ga", 0.3344, 0.17, 0.0019], ["Ga", 0.5, 0.5006, 0.9974], ["Ga", 0.6643, 0.8356, 0.0003], ["Ga", 0.5039, 0.0057, 0.0015], ["Ga", 0.6752, 0.3378, 0.9995], ["Ga", 0.831, 0.6731, 0.9992], ["Ga", 0.8373, 0.1677, 0.0012], ["N", 0.17, 0.6678, 0.0149], ["N", 0.3354, 0.0033, 0.0149], ["N", 0.1693, 0.1715, 0.0154], ["N", 0.3366, 0.502, 0.014], ["N", 0.4963, 0.8357, 0.0143], ["N", 0.5055, 0.3357, 0.0127], ["N", 0.6648, 0.6681, 0.0139], ["N", 0.8352, 0.0006, 0.0147], ["N", 0.6715, 0.1706, 0.0148], ["N", 0.835, 0.5082, 0.0137], ["N", 0.0036, 0.8338, 0.0132], ["N", 0.0028, 0.3395, 0.0127], ["Ga", 0.1675, 0.6665, 0.0571], ["Ga", 0.3336, 0.0003, 0.0573], ["Ga", 0.1672, 0.168, 0.0575], ["Ga", 0.3342, 0.5003, 0.0564], ["Ga", 0.4989, 0.8332, 0.0568], ["Ga", 0.5015, 0.3346, 0.0561], ["Ga", 0.6659, 0.6663, 0.0564], ["Ga", 0.8329, 0.9997, 0.0572], ["Ga", 0.6672, 0.1674, 0.0571], ["Ga", 0.8335, 0.5014, 0.0565], ["Ga", 0.0001, 0.8324, 0.0566], ["Ga", 0.0011, 0.3347, 0.0562], ["N", 0.0, 0.5, 0.0709], ["N", 0.1667, 0.8333, 0.0709], ["N", 0.0, 0.0, 0.0709], ["N", 0.1667, 0.3333, 0.0709], ["N", 0.3333, 0.6667, 0.0709], ["N", 0.3333, 0.1667, 0.0709], ["N", 0.5, 0.5, 0.0709], ["N", 0.6667, 0.8333, 0.0709], ["N", 0.5, 0.0, 0.0709], ["N", 0.6667, 0.3333, 0.0709], ["N", 0.8333, 0.6667, 0.0709], ["N", 0.8333, 0.1667, 0.0709], ["Ga", 0.0, 0.5, 0.1137], ["Ga", 0.1667, 0.8333, 0.1137], ["Ga", 0.0, 0.0, 0.1137], ["Ga", 0.1667, 0.3333, 0.1137], ["Ga", 0.3333, 0.6667, 0.1137], ["Ga", 0.3333, 0.1667, 0.1137], ["Ga", 0.5, 0.5, 0.1137], ["Ga", 0.6667, 0.8333, 0.1137], ["Ga", 0.5, 0.0, 0.1137], ["Ga", 0.6667, 0.3333, 0.1137], ["Ga", 0.8333, 0.6667, 0.1137], ["Ga", 0.8333, 0.1667, 0.1137], ["N", 0.1667, 0.6667, 0.1277], ["N", 0.3333, 1.0, 0.1277], ["N", 0.1667, 0.1667, 0.1277], ["N", 0.3333, 0.5, 0.1277], ["N", 0.5, 0.8333, 0.1277], ["N", 0.5, 0.3333, 0.1277], ["N", 0.6667, 0.6667, 0.1277], ["N", 0.8333, 1.0, 0.1277], ["N", 0.6667, 0.1667, 0.1277], ["N", 0.8333, 0.5, 0.1277], ["N", 0.0, 0.8333, 0.1277], ["N", 1.0, 0.3333, 0.1277], ["Ga", 0.1667, 0.6667, 0.1705], ["Ga", 0.3333, 1.0, 0.1705], ["Ga", 0.1667, 0.1667, 0.1705], ["Ga", 0.3333, 0.5, 0.1705], ["Ga", 0.5, 0.8333, 0.1705], ["Ga", 0.5, 0.3333, 0.1705], ["Ga", 0.6667, 0.6667, 0.1705], ["Ga", 0.8333, 1.0, 0.1705], ["Ga", 0.6667, 0.1667, 0.1705], ["Ga", 0.8333, 0.5, 0.1705], ["Ga", 0.0, 0.8333, 0.1705], ["Ga", 1.0, 0.3333, 0.1705], ["N", 0.0, 0.5, 0.1846], ["N", 0.1667, 0.8333, 0.1846], ["N", 0.0, 0.0, 0.1846], ["N", 0.1667, 0.3333, 0.1846], ["N", 0.3333, 0.6667, 0.1846], ["N", 0.3333, 0.1667, 0.1846], ["N", 0.5, 0.5, 0.1846], ["N", 0.6667, 0.8333, 0.1846], ["N", 0.5, 0.0, 0.1846], ["N", 0.6667, 0.3333, 0.1846], ["N", 0.8333, 0.6667, 0.1846], ["N", 0.8333, 0.1667, 0.1846], ["Ga", 0.0, 0.5, 0.2274], ["Ga", 0.1667, 0.8333, 0.2274], ["Ga", 0.0, 0.0, 0.2274], ["Ga", 0.1667, 0.3333, 0.2274], ["Ga", 0.3333, 0.6667, 0.2274], ["Ga", 0.3333, 0.1667, 0.2274], ["Ga", 0.5, 0.5, 0.2274], ["Ga", 0.6667, 0.8333, 0.2274], ["Ga", 0.5, 0.0, 0.2274], ["Ga", 0.6667, 0.3333, 0.2274], ["Ga", 0.8333, 0.6667, 0.2274], ["Ga", 0.8333, 0.1667, 0.2274], ["N", 0.1667, 0.6667, 0.2414], ["N", 0.3333, 1.0, 0.2414], ["N", 0.1667, 0.1667, 0.2414], ["N", 0.3333, 0.5, 0.2414], ["N", 0.5, 0.8333, 0.2414], ["N", 0.5, 0.3333, 0.2414], ["N", 0.6667, 0.6667, 0.2414], ["N", 0.8333, 1.0, 0.2414], ["N", 0.6667, 0.1667, 0.2414], ["N", 0.8333, 0.5, 0.2414], ["N", 0.0, 0.8333, 0.2414], ["N", 1.0, 0.3333, 0.2414], ["H", 0.3333, 1.0, 0.2637], ["H", 0.1667, 0.1667, 0.2637], ["H", 0.3333, 0.5, 0.2637], ["H", 0.5, 0.8333, 0.2637], ["H", 0.6667, 0.6667, 0.2637], ["H", 0.6667, 0.1667, 0.2637], ["H", 0.8333, 0.5, 0.2637], ["H", 0.0, 0.8333, 0.2637], ["H", 1.0, 0.3333, 0.2637], ["N", 0.0559, 0.7415, 0.7526], ["O", 0.777, 0.0947, 0.6526], ["N", 0.2691, 0.7182, 0.8006], ["O", 0.8161, 0.7084, 0.9582], ["Al", 0.3914, 0.0924, 0.778], ["Al", 0.2173, 0.6609, 0.8809], ["Al", 0.6627, 0.8688, 0.9263], ["N", 0.0643, 0.4751, 0.7515], ["Ti", 0.4248, 0.6939, 0.7104], ["Ti", 0.5354, 0.0368, 0.7294], ["Al", 0.0639, 0.2222, 0.7869], ["O", 0.5252, 0.1926, 0.7514], ["Al", 0.645, 0.7157, 0.8073], ["Ti", 0.1627, 0.989, 0.8896], ["Al", 0.9083, 0.5943, 0.731], ["N", 0.4719, 0.8932, 0.7033], ["O", 0.2661, 0.0623, 0.8495], ["Ti", 0.8127, 0.735, 0.8518], ["N", 0.6383, 0.0152, 0.911], ["O", 0.9617, 0.1649, 0.754], ["Al", 0.1704, 0.1679, 0.9463], ["O", 0.2133, 0.3195, 0.7626], ["N", 0.5912, 0.6803, 0.7111], ["Al", 0.1743, 0.0715, 0.6799], ["Al", 0.3391, 0.0118, 0.9475], ["Ti", 0.1894, 0.655, 0.7501], ["Ti", 0.8714, 0.4754, 0.9299], ["O", 0.1068, 0.1128, 0.8089], ["O", 0.1889, 0.3223, 0.9599], ["O", 0.2251, 0.8409, 0.9612], ["Ti", 0.314, 0.6112, 0.8257], ["O", 0.7263, 0.8601, 0.8662], ["N", 0.842, 0.7846, 0.8113], ["Al", 0.7065, 0.3628, 0.6885], ["O", 0.349, 0.0233, 0.9095], ["N", 0.8121, 0.6195, 0.6516], ["Ti", 0.6921, 0.1672, 0.9418], ["N", 0.7649, 0.2837, 0.8488], ["O", 0.7123, 0.8144, 0.6541], ["N", 0.1599, 0.1434, 0.9059], ["Ti", 0.1546, 0.5106, 0.677], ["Al", 0.6586, 0.5982, 0.9338], ["O", 0.502, 0.0269, 0.863], ["O", 0.818, 0.0059, 0.705], ["Ti", 0.7257, 0.4162, 0.8755], ["Al", 0.1926, 0.9154, 0.7383], ["O", 0.2215, 0.2111, 0.7064], ["Al", 0.5583, 0.7078, 0.8719], ["O", 0.6048, 0.4406, 0.6939], ["O", 0.6324, 0.8401, 0.9626], ["O", 0.2546, 0.4521, 0.9048], ["O", 0.6841, 0.2902, 0.6528], ["O", 0.5088, 0.0586, 0.9614], ["Al", 0.6373, 0.1162, 0.6665], ["O", 0.0756, 0.5885, 0.9082], ["O", 0.5591, 0.3283, 0.8583], ["O", 0.9647, 0.5678, 0.8076], ["O", 0.1332, 0.8094, 0.6542], ["O", 0.0096, 0.3411, 0.6971], ["Ti", 0.6673, 0.6175, 0.6777], ["Ti", 0.8038, 0.0054, 0.7428], ["Al", 0.0294, 0.9382, 0.8229], ["N", 0.5635, 0.678, 0.9118], ["Ti", 0.9588, 0.6582, 0.6735], ["O", 0.462, 0.3842, 0.7509], ["O", 0.3477, 0.499, 0.8026], ["O", 0.8201, 0.1531, 0.9609], ["O", 0.6323, 0.989, 0.7561], ["N", 0.4981, 0.5007, 0.9562], ["O", 0.3086, 0.1875, 0.6559], ["N", 0.6961, 0.3165, 0.7971], ["O", 0.472, 0.9978, 0.6524], ["Al", 0.1232, 0.6966, 0.8259], ["O", 0.6073, 0.6305, 0.8428], ["O", 0.009, 0.0173, 0.6584], ["Ti", 0.385, 0.5499, 0.935], ["O", 0.5913, 0.6268, 0.7741], ["N", 0.7514, 0.5247, 0.9125], ["N", 0.3158, 0.6829, 0.6574], ["O", 0.8393, 0.9134, 0.9179], ["N", 0.2001, 0.6801, 0.7063], ["Al", 0.4548, 0.9506, 0.898], ["Ti", 0.8711, 0.3682, 0.8142], ["Ti", 0.7265, 0.6912, 0.7368], ["O", 0.4145, 0.2327, 0.8043], ["Ti", 0.4484, 0.8593, 0.7863], ["N", 0.2892, 0.4797, 0.7078], ["O", 0.6501, 0.1866, 0.7021], ["O", 0.4939, 0.5162, 0.6539], ["Ti", 0.0931, 0.3513, 0.7297], ["N", 0.4499, 0.0159, 0.8072], ["O", 0.5426, 0.798, 0.8087], ["Al", 0.3483, 0.9609, 0.8418], ["O", 0.3012, 0.6307, 0.9591], ["N", 0.7748, 0.5498, 0.7601], ["O", 0.2163, 0.8029, 0.8583], ["Ti", 0.3034, 0.8241, 0.677], ["O", 0.3302, 0.775, 0.9102], ["N", 0.938, 0.1711, 0.8792], ["Al", 0.1837, 0.6818, 0.9399], ["N", 0.1975, 0.3801, 0.6544], ["Al", 0.6121, 0.3694, 0.7658], ["Ti", 0.4029, 0.521, 0.7641], ["Ti", 0.1468, 0.2854, 0.8847], ["O", 0.8748, 0.4841, 0.7011], ["O", 0.0253, 0.0136, 0.9623], ["O", 0.7313, 0.3474, 0.9601], ["Ti", 0.5798, 0.2164, 0.8281], ["O", 0.3047, 0.1395, 0.9613], ["O", 0.3543, 0.9282, 0.7531], ["O", 0.2056, 0.9565, 0.7013], ["O", 0.2422, 0.3089, 0.8516], ["O", 0.0652, 0.8623, 0.9177], ["Al", 0.8338, 0.9802, 0.6683], ["N", 0.789, 0.3051, 0.9072], ["O", 0.0167, 0.565, 0.961], ["Ti", 0.7684, 0.1652, 0.8807], ["O", 0.0154, 0.5254, 0.6538], ["N", 0.9879, 0.9131, 0.8629], ["O", 0.1424, 0.5555, 0.8465], ["Al", 0.2794, 0.2056, 0.8289], ["O", 0.2393, 0.0743, 0.758], ["O", 0.8348, 0.5841, 0.8558], ["N", 0.8523, 0.7023, 0.7062], ["O", 0.9738, 0.2871, 0.8062], ["O", 0.396, 0.69, 0.8622], ["O", 0.0978, 0.8344, 0.8105], ["Al", 0.2936, 0.2395, 0.742], ["Ti", 0.9259, 0.6875, 0.7857], ["Al", 0.9382, 0.8655, 0.9397], ["O", 0.8252, 0.8641, 0.7554], ["Ti", 0.3293, 0.3795, 0.6769], ["Al", 0.8895, 0.9853, 0.8821], ["N", 0.3872, 0.6824, 0.7517]]}, "definitions": "The barrier for holes is the channel's valence edge less the insulator's, and that for electrons is the insulator's conduction edge less the channel's. By our own rule, the glass's valence edge passes over one filled level for every 20 anions, which in oxides usually puts it 0.2 to 0.7 eV under the highest, and with nitrogen can put it further. Its conduction edge passes over up to as many empty levels that are spread over fewer than ten atoms.", "run_times": ["r²SCAN and HSE06 on the channel's crystal (4 atoms): 11 s on 16 vCPUs (Intel Xeon).", "melt, quench and vibrations of the glass with PET-MAD, 6 runs (116 atoms): 3,328 to 3,561 s each on 4 vCPUs (AMD EPYC).", "r²SCAN relaxation of the glass in the DFT code, 6 runs (116 atoms): 139 to 421 s each on 16 vCPUs (AMD EPYC, Intel Xeon).", "levels of the glass in the DFT code, once with HSE06 and twice with dielectric-dependent PBE0, 6 runs (116 atoms): 267 to 682 s each on 16 vCPUs (AMD EPYC, Intel Xeon).", "melt and quench of the insulator on the channel with PET-MAD, 10 runs (302 atoms): 737 to 1,775 s each on 16 vCPUs (AMD EPYC, Intel Xeon).", "r²SCAN relaxation of the stack in the DFT code, 10 runs (392 atoms): 481 to 1,069 s each on 16 vCPUs (Intel Xeon)."]}